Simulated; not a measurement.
{"formula": "La14InAl", "space_group": "P4/mmm", "property": "relaxed structure and formation energy", "method": {"name": "r²SCAN", "program": "dft", "known_error": "On alloys and other crystals with few anions or none in our tests, it missed measured formation enthalpies by 0.05 eV per atom and volumes by 1.5% on average. Its competing phases and elements may have used any of our builds. Put on one zero, their energies agreed within 0.13 meV per atom in nine of ten, but about one magnetic run in fifty ended in another state."}, "notes": ["A learned potential took the relaxation's first steps, and DFT finished it. No distortion of lower symmetry was looked for, except any that an order of spins or orbitals brings, so the crystal may be unstable against one.", "The hull is built from a list of measured and predicted phases of these elements, in the same method. Most of those were relaxed by a learned potential and then loosely by DFT, which in a few left the potential's cell as it was.", "The states at the Fermi level are averaged over about 0.1 eV.", "A label such as La1 counts that element's sites, in the structure's order.", "The formation energy is relative to double hcp La, tetragonal In and fcc Al.", "Our list of phases has no other structure of this formula, so none was compared."], "caution": "Some of these results are doubtful; see the notes after them.", "structure": {"cell": {"a": 7.309, "c": 10.397}, "sites": [["La", "1a", 0, 0, 0], ["La", "1c", 0.5, 0.5, 0], ["La", "2e", 0, 0.5, 0.5], ["La", "2f", 0, 0.5, 0], ["La", "8r", 0.2535, 0.2535, 0.2601], ["In", "1b", 0, 0, 0.5], ["Al", "1d", 0.5, 0.5, 0.5]], "relaxed_in": "r²SCAN", "before_relaxation": {"source": "a calculated one from the Alexandria database", "space_group": "P4/mmm", "cell": {"a": 7.199, "c": 10.489}, "sites": [["La", "1a", 0, 0, 0], ["La", "1c", 0.5, 0.5, 0], ["La", "2e", 0, 0.5, 0.5], ["La", "2f", 0, 0.5, 0], ["La", "8r", 0.2535, 0.2535, 0.2609], ["In", "1b", 0, 0, 0.5], ["Al", "1d", 0.5, 0.5, 0.5]]}}, "values": {"formation_energy_eV_per_atom": -0.134, "energy_above_hull_meV_per_atom": 29, "cohesive_energy_eV_per_atom": 3.95, "band_gap_eV": 0.0, "states_at_fermi_level_per_eV_per_atom": 1.01, "unenhanced_sommerfeld_coefficient_mJ_per_K2_per_mol_of_atoms": 2.39, "density_g_per_cm3": 6.24, "volume_Å3_per_atom": 34.71, "magnetic_order": "antiferromagnetic", "kind_of_order_is_decided_in_this_method": true, "net_moment_μB_per_formula_unit": 0.0, "dimensions_of_bonding": 3, "is_polar": false, "nearest_neighbours_Å": {"La–Al": 3.57, "La–La": 3.59, "La–In": 3.62}, "neighbours": {"La1 and La4": "12 La at 3.65 to 3.77 Å [cuboctahedron]", "La2": "12 La (4 at 3.65 and 8 at 3.72 Å) [cuboctahedron]", "La3": "8 La at 3.59 Å, 2 In at 3.65 Å and 2 Al at 3.65 Å [cuboctahedron]", "La5": "1 Al at 3.57 Å, 10 La at 3.59 to 3.77 Å and 1 In at 3.62 Å [cuboctahedron]", "In": "12 La (8 at 3.62 and 4 at 3.65 Å) [cuboctahedron]", "Al": "12 La (8 at 3.57 and 4 at 3.65 Å) [cuboctahedron]"}, "lowest_mixture_of_other_formulas": [{"formula": "La", "share_of_atoms": 0.5}, {"formula": "La3Al", "space_group": "P6_3/mmc", "share_of_atoms": 0.25, "formation_energy_eV_per_atom": -0.259, "structure_is_from": "the Materials Project"}, {"formula": "La3In", "space_group": "P6_3/mmc", "share_of_atoms": 0.25, "formation_energy_eV_per_atom": -0.392, "structure_is_by_analogy": true}], "energy_above_that_mixture_meV_per_atom": 29}, "notes_on_the_results": {"notes": ["The La₃In in the mixture lies 6 meV per atom below a measured form, which is in space group Pm-3m (COD 1538828).", "Only some starts reach its moments, and DFT often gives such a metal moments that the real one lacks, so this one's may not be real.", "Against the structure on which the magnetic orders were first compared, the lowest one's relaxation strains the crystal by up to 2.0%."]}, "run_times": {"relaxation_and_ground_state": ["The learned potential PET-MAD, first guess at the structure, which DFT may not use (16 atoms): 14 s on 4 vCPUs (AMD EPYC).", "r²SCAN single point, 14 runs (16 atoms): from 21 s (64 k-points, light settings) to 71 s (36 k-points, spin-polarised) on 4 vCPUs (AMD EPYC), summing to 13 min.", "r²SCAN single point, 10 runs: from 20 s (16 atoms, 392 k-points) to 2.2 min (32 atoms, 196 k-points, spin-polarised) on 16 vCPUs (AMD EPYC), summing to 6.8 min.", "r²SCAN relaxation, 3 runs: from 20 s (16 atoms, 72 k-points, 5 steps) to 2.2 min (32 atoms, 36 k-points, spin-polarised, 7 steps) on 16 vCPUs (AMD EPYC), summing to 2.9 min.", "r²SCAN single point with band energies (32 atoms, 196 k-points, bands at 42 k-points, spin-polarised): 4.2 min on 16 vCPUs (AMD EPYC).", "Together these used 4.6 vCPU-hours."]}}